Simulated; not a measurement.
{"formula": "Sn6As2TeS3", "space_group": "C2/m", "property": "orbital make-up of the electronic states", "method": {"name": "r²SCAN+rVV10, with Löwdin's projections of the states", "program": "our DFT code", "known_error": "In our tests on 61 crystals, our DFT code and VASP agreed within 0.05 eV on a centre and 1 point on a share nine times in ten, but another choice of orbitals often changes a share by 10 to 60% of itself, and typically moves a centre by 0.1 eV, or by 0.3 for an early metal's d and 0.7 for a metal's p."}, "notes": ["Our DFT code projects the states on free atoms' orbitals, made orthogonal by Löwdin's method, and our own script averages over energy, so counts and shares are approximate.", "A shell's centre is the mean energy of the middle 80% of its filled states, over all its element's atoms, and its marks are the means around their 10% and 90% points. Its count includes its share of the bonds, so a formally empty shell has one too.", "Energies are from the Fermi level, and states are counted down to −17 eV. A shell may have gaps between its marks, so its centre is a mean and needn't be a level. Weight in a distant band can pull a mark far out, and the centre too.", "Densities of states are of both spins, and are converged to about 5%, except beside narrow peaks and in dips. Those at the Fermi level are averaged over about 0.1 eV, so beside a steep edge they take in its tail.", "The rest of the states lies in shells that aren't named, such as most elements' outer s, or in no orbital, as between the atoms.", "These states are calculated without spin–orbit coupling, which would split Sn 5p and Te 5p."], "caution": "The crystal's structure or ground state is in some doubt; see the notes after the results.", "values": {"filled_shells": {"Sn 5s": {"electrons_per_atom": 1.7, "centre_eV": -6.29, "lower_mark_eV": -10.2, "upper_mark_eV": -1.0}, "Sn 5p": {"electrons_per_atom": 1.9, "centre_eV": null, "lower_mark_eV": null, "upper_mark_eV": -1.0}, "As 4s": {"electrons_per_atom": 1.7, "centre_eV": -10.81, "lower_mark_eV": -12.1, "upper_mark_eV": -5.4}, "As 4p": {"electrons_per_atom": 3.6, "centre_eV": -3.15, "lower_mark_eV": -7.4, "upper_mark_eV": -0.8}, "Te 5s": {"electrons_per_atom": 1.8, "centre_eV": -11.48, "lower_mark_eV": -12.4, "upper_mark_eV": -7.3}, "Te 5p": {"electrons_per_atom": 4.3, "centre_eV": -2.97, "lower_mark_eV": -6.6, "upper_mark_eV": -1.1}, "S 3p": {"electrons_per_atom": 4.6, "centre_eV": -3.69, "lower_mark_eV": -7.0, "upper_mark_eV": -1.3}}, "states_at_the_fermi_level_per_eV_per_atom": 0.37, "mean_states_per_eV_per_atom_in_ranges_from_the_fermi_level": {"−1.5 to 0 eV": 0.42, "−0.3 to 0 eV": 0.34, "0 to 0.3 eV": 0.34, "0 to 1.5 eV": 0.25}, "shares_at_the_fermi_level_percent": {"Sn 5p": 25, "Sn 5s": 25, "S 3p": 20, "As 4p": 19, "Te 5p": 6, "As 4s": 1, "the rest": 4}, "states_at_the_fermi_level_per_eV_per_atom_of_its_element": {"Sn 5s": 0.18, "Sn 5p": 0.18, "As 4s": 0.028, "As 4p": 0.42, "Te 5s": 0.02, "Te 5p": 0.27, "S 3p": 0.29}}, "structure": {"cell": {"a": 17.464, "b": 4.062, "c": 8.574, "beta": 97.46}, "sites": [["Sn", "4i", 0.165, 0, 0.568], ["Sn", "4i", 0.1912, 0, 0.0972], ["Sn", "4i", 0.4928, 0, 0.7331], ["As", "4i", 0.3255, 0, 0.689], ["Te", "2a", 0, 0, 0], ["S", "2c", 0, 0, 0.5], ["S", "4i", 0.353, 0, 0.2359]], "relaxed_in": "r²SCAN+rVV10", "starting_structure": "a calculated one from the Alexandria database"}, "ground_state": {"method": "r²SCAN+rVV10", "program": "our DFT code", "energy_above_hull_meV_per_atom": 89, "magnetic_order": "none"}, "notes_on_the_results": {"notes": ["Part of Sn 5p lies far down, among the s bands, which pull its lower mark down to −12.4 eV, and can pull its centre too, which comes out at −4.40 eV, so neither is given as a value.", "Within 1.5 eV of the Fermi level the density of states, per eV and atom and averaged over about 0.1 eV, is highest (0.50) at −0.80 eV. Within 1.5 eV of the Fermi level it is lowest (0.099) at +0.65 eV.", "The remaining notes are on the crystal's structure and ground state.", "The crystal's relaxation moved far from the starting structure."]}, "run_times": {"this_property": ["Our DFT code, r²SCAN+rVV10 single point with density of states (12 atoms, 324 k-points, 2,312-point k-mesh for the density of states): 93 s on 16 vCPUs (AMD EPYC)."]}}